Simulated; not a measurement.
{"formula": "SrCa3Au4", "space_group": "P4/mmm", "property": "electric field gradients and quadrupole couplings", "method": {"name": "r²SCAN", "program": "dft", "known_error": "These runs use's own PAW data, which differ from the ground state's."}, "notes": ["The gradients are for atoms at rest. Vzz is the tensor's principal value of largest size. A coupling is the size of eQVzz/h, for the isotope's tabulated quadrupole moment Q (Stone, IAEA, INDC(NDS)-0833, 2021). A site's number counts its element's sites in the structure's order.", "Spin–orbit coupling is left out, which can move the gradients at and beside Au. In our tests it moved some heavy elements' by next to nothing, and Bi's in Bi₂Se₃ by over half."], "caution": "Some of these results are doubtful; see the notes after them.", "structure": {"cell": {"a": 5.186, "c": 7.293}, "sites": [["Sr", "1a", 0, 0, 0], ["Ca", "1b", 0, 0, 0.5], ["Ca", "1c", 0.5, 0.5, 0], ["Ca", "1d", 0.5, 0.5, 0.5], ["Au", "4i", 0, 0.5, 0.2643]], "relaxed_in": "r²SCAN", "starting_structure": "a calculated one from the Alexandria database"}, "values": {"sites": {"Sr": {"Vzz_1e21_V_per_m2": null}, "Ca1": {"Vzz_1e21_V_per_m2": 0.97, "asymmetry": 0.0, "isotope": "43Ca", "quadrupole_coupling_size_MHz": 0.955, "highest_NQR_line_MHz": 0.205}, "Ca2": {"Vzz_1e21_V_per_m2": -0.82, "asymmetry": 0.0, "isotope": "43Ca", "quadrupole_coupling_size_MHz": 0.814, "highest_NQR_line_MHz": 0.174}, "Ca3": {"Vzz_1e21_V_per_m2": 0.33, "asymmetry": 0.0, "isotope": "43Ca", "quadrupole_coupling_size_MHz": 0.322, "highest_NQR_line_MHz": 0.069}, "Au": {"Vzz_1e21_V_per_m2": 3.93, "asymmetry": 0.58, "Vzz_axis": "at right angles to c", "isotope": "197Au", "quadrupole_coupling_size_MHz": 51.9, "highest_NQR_line_MHz": 27.4}}}, "ground_state": {"method": "r²SCAN", "program": "dft", "energy_above_hull_meV_per_atom": 54, "magnetic_order": "none"}, "notes_on_the_results": {"notes": ["In 10²¹ V/m², Vzz comes out as −0.45 (asymmetry 0.00) at Sr. That isn't given as a value, since it changes much with the k-points.", "At Au, a coarser mesh of k-points changes the gradient by 8%.", "By Löwdin's projections in the DFT code, Au's d orbitals hold 9.71 electrons, and dxy + dx²−y² − (dxz + dyz)/2 − dz² is 0.00, with z along the axis of Vzz. These counts move charge from anions to cations, so they compare only between sites with like neighbours, and to about 0.03 electron. A positive imbalance makes Vzz more positive, but uneven p orbitals, which aren't counted, often outweigh it.", "The gradient at Au is less sure than the known error says. Those of linear gold(I) were 11 to 38% too small, and those of square-planar gold(III) up to 1.9 mm/s off, most of all where the measured one is near zero.", "At Ca1, Ca2 and Ca3, a coarser mesh of k-points may change the gradient by up to a quarter, or by 0.04 × 10²¹ V/m² where it is small."]}, "run_times": {"this_property": ["r²SCAN single point with electric field gradients (8 atoms, 1,936 k-points): 46 s on 4 vCPUs (Intel Xeon).", "r²SCAN single point with electric field gradients on a coarser k-mesh as a check (8 atoms, 864 k-points): 40 s on 4 vCPUs (Intel Xeon).", "r²SCAN single point (8 atoms, 490 k-points): 18 s on 4 vCPUs (AMD EPYC).", "Together these used 6.9 vCPU-minutes."]}}